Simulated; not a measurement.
{"formula": "Sr3TiO5", "space_group": "I4/mcm", "property": "Seebeck coefficient against doping and temperature", "of": {"carriers": "electrons"}, "method": {"name": "Boltzmann equation at a constant relaxation time, on HSE06's bands with spin–orbit coupling, as our own script fitted them to its levels and r²SCAN's", "program": "The DFT code and BoltzTraP2 26.3.1", "known_error": "In our only tests with gaps over 1 eV in r²SCAN, on three oxides and TiCoSb, whose gaps reach 2.2 eV, it fell short of all 14 measured coefficients, typically by a third."}, "notes": ["BoltzTraP2 interpolated the bands from 361 k-points that symmetry leaves distinct, and misses further points near the edges by about 3 meV.", "Each mass is that of one parabolic band with as many electrons and the same conductivity or Seebeck coefficient.", "The values without an axis are for grains of all orientations side by side.", "While one sign of carrier conducts, the coefficient depends on how the relaxation time changes with energy, and not on its length. The second set of values has scattering in proportion to the density of states, which in doped crystals missed measurements by more, nearly always falling short, and sometimes had the wrong sign.", "Doping only moves the Fermi level in the static crystal's bands, which is crude at 10²¹ per cm³. Phonon drag and polarons are left out, and whether the crystal can be so doped or so heated isn't calculated.", "The remaining notes are on the crystal's structure and ground state.", "In a wide-gap oxide of Ti, V, Nb, Ta, Mo or W, the gap in r²SCAN is typically 0 to 15% below the measured edge of absorption, by our tests."], "caution": "Some of these results are doubtful; see the notes after them.", "structure": {"cell": {"a": 6.897, "c": 11.448}, "sites": [["Sr", "4a", 0, 0, 0.25], ["Sr", "8h", 0.1791, 0.6791, 0], ["Ti", "4b", 0, 0.5, 0.25], ["O", "4c", 0, 0, 0], ["O", "16l", 0.1453, 0.6453, 0.3474]], "relaxed_in": "r²SCAN", "starting_structure": "a calculated one from the Alexandria database"}, "values": {"net_doping_per_cm3": [1e+18, 1e+19, 1e+20, 1e+21], "seebeck_coefficient_microvolt_per_K": {"300 K": [-588, -391, -203, -78], "600 K": [-693, -495, -301, -133], "900 K": [-749, -550, -354, -168]}, "seebeck_coefficient_with_scattering_by_density_of_states_microvolt_per_K": {"300 K": [-525, -329, -146, -17], "600 K": [-619, -421, -227, -67], "900 K": [-678, -480, -284, -109]}, "seebeck_coefficient_by_axis_microvolt_per_K": {"a": {"300 K": [-585, -387, -200, -77], "600 K": [-691, -493, -299, -132], "900 K": [-748, -549, -353, -168]}, "c": {"300 K": [-591, -394, -207, -79], "600 K": [-696, -498, -304, -134], "900 K": [-750, -552, -355, -168]}}, "conductivity_over_relaxation_time_1e18_per_ohm_m_s": {"300 K": [0.022, 0.22, 2.2, 18], "600 K": [0.019, 0.19, 1.8, 16], "900 K": [0.015, 0.15, 1.5, 13]}, "conductivity_over_relaxation_time_by_axis_1e18_per_ohm_m_s": {"a": {"300 K": [0.017, 0.17, 1.7, 13], "600 K": [0.014, 0.14, 1.4, 12], "900 K": [0.012, 0.12, 1.1, 10]}, "c": {"300 K": [0.032, 0.32, 3.2, 27], "600 K": [0.028, 0.28, 2.7, 24], "900 K": [0.023, 0.23, 2.3, 20]}}, "fermi_level_above_the_conduction_band_bottom_eV": {"300 K": [-0.11, -0.05, 0.02, 0.14], "600 K": [-0.29, -0.17, -0.04, 0.12], "900 K": [-0.49, -0.31, -0.13, 0.08]}, "conductivity_mass_in_electron_masses": {"300 K": [1.3, 1.3, 1.3, 1.6], "600 K": [1.5, 1.5, 1.5, 1.8], "900 K": [1.8, 1.8, 1.8, 2.1]}, "seebeck_mass_in_electron_masses": {"300 K": [2.1, 2.1, 2.1, 2.7], "600 K": [2.4, 2.4, 2.4, 2.6], "900 K": [2.4, 2.4, 2.4, 2.4]}, "highest_power_factor_over_relaxation_time_1e10_W_per_m_K2_s": {"300 K": 11, "600 K": 28, "900 K": 38}, "doping_at_that_power_factor_per_cm3": {"300 K": 1e+21, "600 K": 8e+20, "900 K": 1e+21}, "seebeck_coefficient_at_that_power_factor_microvolt_per_K": {"300 K": -78, "600 K": -147, "900 K": -171}, "with_a_coefficient_of_at_least_100_microvolt_per_K": {"highest_power_factor_over_relaxation_time_1e10_W_per_m_K2_s": {"300 K": 10}, "doping_at_that_power_factor_per_cm3": {"300 K": 5e+20}, "seebeck_coefficient_at_that_power_factor_microvolt_per_K": {"300 K": -102}}, "gap_of_these_bands_eV": 4.59}, "ground_state": {"method": "r²SCAN", "program": "dft", "energy_above_hull_meV_per_atom": 64, "magnetic_order": "none"}, "notes_on_the_results": {"notes": ["The bands are r²SCAN's, corrected by a fit to HSE06's own levels at 47 k-points. Near the edges the fit misses a point that is left out of it by about 16 meV, on average.", "The bands have a gap of 4.59 eV, against a gap of 3.47 eV in r²SCAN with spin–orbit coupling.", "Within 0.3 eV of their bottom, the conduction bands have minima at the zone-boundary point k = (0.5, 0.5, 0) (2 valleys). Here k is in the reciprocal axes of the conventional cell. Near the conduction band's bottom the fit misses one of HSE06's own levels by 38 meV, so a valley there may be only the fit's, and the electrons' masses and coefficients may be well off. Valleys with a barrier of under 15 meV between them count as one.", "The highest power factor is sought among the dopings of 10¹⁷ to 10²¹ per cm³ that give the coefficient the carriers' own sign, and leave the Fermi level within 0.5 eV of the gap. At 300 K it is still rising at one of those limits. At 300 K its coefficient is under 100 μV/K in size, so the carriers' own conduction of heat would leave a poor thermoelectric."]}, "run_times": {"this_property": ["r²SCAN+SOC single point with band energies, 8 runs (18 atoms, 32 k-points): from 10 s (bands at 5 k-points) to 43 s (bands at 75 k-points) on 16 vCPUs (AMD EPYC), summing to 4.0 min.", "Gaussian-process model of a hybrid's correction to the bands, 4 runs: 2 to 3 s each on 4 vCPUs (AMD EPYC), summing to 9 s.", "HSE06+SOC single point with band energies, 3 runs (18 atoms, 16 k-points, light settings): from 1.7 min (bands at 12 k-points) to 2.4 min (bands at 18 k-points) on 16 vCPUs (AMD EPYC), summing to 6.0 min.", "BoltzTraP2, band interpolation and Boltzmann transport (18 atoms, 15 bands, 361 irreducible k-points): 8 s on 4 vCPUs (AMD EPYC).", "BoltzTraP2, band interpolation and search for valleys (18 atoms, 15 bands, 361 irreducible k-points): 3 s on 4 vCPUs (AMD EPYC).", "Together these used 2.7 vCPU-hours."]}}